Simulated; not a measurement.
{"formula": "Y2PdAs2", "space_group": "P6_3mc", "property": "band gap", "method": {"name": "HSE06, without phonons or spin–orbit coupling", "program": "dft", "known_error": "In our tests HSE06 closed several narrow gaps, of up to 0.3 eV, and an optical one of 0.75 eV. A zero can also be false where the real crystal has a lower symmetry."}, "structure": {"cell": {"a": 4.258, "c": 14.017}, "sites": [["Y", "2b", "1/3", "2/3", 0], ["Y", "2b", "1/3", "2/3", 0.2677], ["Pd", "2a", 0, 0, 0.1213], ["As", "2a", 0, 0, 0.3874], ["As", "2b", "1/3", "2/3", 0.6436]], "relaxed_in": "r²SCAN", "starting_structure": "a calculated one, made by putting other elements into a structure from the Materials Project or the Crystallography Open Database and relaxing it with the learned potential PET-OMat"}, "values": {"band_gap_eV": 0.0}, "ground_state": {"method": "r²SCAN", "program": "dft", "energy_above_hull_meV_per_atom": 23, "band_gap_eV": 0.0, "magnetic_order": "none"}, "notes_on_the_results": {"notes": ["The valence and conduction bands overlap, by at least 0.42 eV."]}, "run_times": {"this_property": ["HSE06 single point with band energies (10 atoms, 98 k-points, bands at 2 k-points): 40 s on 16 vCPUs (AMD EPYC)."]}}